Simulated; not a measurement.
{"material": "amorphous Si₈₉C₆N₅ at 2.272 g/cm³", "nominal_atomic_percent": {"C": 6.0, "N": 5.0, "Si": 89.0}, "how_its_cells_were_made": "Learned potentials (NEPs) cooled 6 melts of about 100 atoms (starting temperature 2200 to 2600 K) at 4.8 to 21 K/ps, at the stated density. Of several coolings of each, the amorphous one of lowest energy was annealed by the learned potential PET-MAD. The amorphous ones were 1 from NEP89 and 5 from the NEP fitted to PBEsol. VASP, in r²SCAN+rVV10 without spin, then relaxed each glass's atoms at 0 K. Springs hindered gas molecules from forming while it was hot. The density is an input. So fast a quench leaves far more dangling bonds than a real film has, and the composition may really crystallise or unmix.", "cell": "Number 5 of 6. One cell's values scatter about the glass's.", "atoms_in_the_cell": {"C": 6, "N": 4, "Si": 87}, "structure": {"method": "A learned potential's quench, last relaxed in r²SCAN+rVV10 by our DFT code.", "cubic_cell_side_angstrom": 12.341, "positions_angstrom": {"C": [[0.29, 2.66, 11.06], [10.09, 3.03, 12.13], [2.75, 1.0, 12.13], [8.35, 1.36, 1.53], [0.38, 1.73, 1.6], [10.78, 0.13, 12.05]], "N": [[12.23, 11.33, 8.13], [7.04, 5.67, 6.13], [10.89, 5.48, 6.43], [0.87, 12.13, 10.5]], "Si": [[7.99, 6.24, 4.74], [2.85, 6.92, 9.48], [2.52, 1.82, 8.4], [11.29, 3.72, 6.47], [0.02, 11.43, 11.85], [5.47, 9.56, 4.73], [1.49, 3.29, 1.48], [5.42, 4.22, 3.42], [5.92, 9.32, 12.15], [3.41, 9.72, 11.89], [3.56, 2.52, 0.61], [6.26, 8.98, 9.75], [2.79, 6.54, 1.57], [1.93, 9.0, 10.17], [8.35, 2.33, 12.17], [5.2, 1.3, 5.8], [5.54, 4.74, 5.73], [5.97, 3.05, 7.5], [7.84, 5.55, 1.01], [7.99, 0.09, 6.35], [11.3, 10.29, 4.9], [4.64, 6.41, 3.11], [1.25, 10.99, 4.92], [10.12, 4.71, 0.78], [1.26, 11.1, 9.18], [0.96, 4.31, 11.82], [11.12, 11.27, 2.79], [4.84, 2.14, 2.51], [10.47, 5.36, 9.83], [11.37, 7.99, 0.54], [8.09, 5.6, 9.82], [5.03, 7.35, 8.45], [2.52, 11.99, 3.2], [1.04, 0.93, 5.38], [10.45, 6.25, 4.87], [1.58, 1.37, 10.59], [4.59, 2.5, 9.32], [2.96, 5.58, 11.5], [7.18, 1.15, 4.49], [6.69, 5.58, 7.87], [11.52, 1.85, 0.11], [0.12, 9.15, 2.33], [3.31, 1.69, 4.35], [11.37, 6.36, 7.95], [11.57, 5.92, 11.84], [10.94, 3.16, 10.32], [2.48, 4.03, 4.87], [7.66, 4.56, 3.08], [10.61, 8.46, 9.13], [6.98, 4.28, 11.62], [1.57, 7.61, 6.11], [4.63, 3.88, 11.3], [7.87, 1.01, 10.23], [3.12, 11.64, 8.03], [9.67, 11.85, 10.53], [2.45, 9.8, 6.55], [11.99, 8.09, 4.54], [4.28, 8.32, 6.33], [8.47, 7.96, 10.16], [10.0, 11.41, 6.45], [5.47, 11.22, 1.26], [1.29, 5.01, 2.98], [10.41, 2.27, 8.16], [4.07, 10.27, 2.92], [10.77, 2.85, 4.19], [8.35, 10.63, 12.04], [7.22, 7.81, 1.22], [6.61, 7.83, 3.5], [12.11, 1.12, 3.31], [2.49, 8.95, 1.64], [8.06, 1.85, 8.0], [9.49, 12.12, 1.14], [11.22, 4.85, 3.02], [4.08, 12.02, 11.85], [8.63, 2.46, 3.19], [12.11, 9.13, 11.02], [5.34, 10.99, 8.63], [5.58, 0.44, 10.12], [6.71, 0.63, 2.28], [3.65, 6.2, 5.25], [1.36, 3.67, 6.97], [5.93, 11.38, 6.38], [10.62, 10.73, 8.57], [1.36, 5.99, 7.84], [1.52, 0.26, 1.08], [9.11, 8.52, 0.08], [11.74, 0.45, 7.18]]}}, "density": {"method": "It's an input.", "g_per_cm3": 2.27}, "pressure": {"method": "The static pressure at that density, in r²SCAN+rVV10 by our DFT code.", "known_error": "It was within 1.5 GPa of VASP's in 19 films. It depends on the quench, and isn't a prediction of a deposited film's stress.", "gpa": -3.6}, "thermal_conductivity": {"method": "Calculated by the harmonic theory of Allen and Feldman, in r²SCAN+rVV10 without spin, by our plane-wave PAW DFT code. That relaxed the cell's atoms again at its volume, to 0.003 eV/Å, and found its force constants by perturbation theory, at 500 eV and the k-point (¼, ¼, ¼). They were interpolated to 4×4×4 wavevectors. The long-ranged forces of the Born charges are left out in this cell, where the filled and empty levels at that k-point, which may be a defect's, lie within 0.5 eV, and the levels there are smeared by 0.05 eV. A mode's diffusivity sums its couplings to the others by the heat flux, and we gave that sum's delta function a Gaussian's standard deviation of 1.1 meV, which is four spacings of the lower half of the modes. The modes have Bose–Einstein statistics, and the structure is frozen at every temperature. Anharmonicity, the long free paths of sound waves, any electrons' heat and a film's interfaces are left out.", "known_error": "It failed its check, and can read far too low. For 17 films of silicon nitride, silicon and carbon at room temperature, it gave a median 0.7 of the measured value, and 0.4 to 1.0 for eight in ten. It told them apart no better than one constant does. Hydrogenated silicon came out at a third of the measured value, and a bulk diamond-like carbon at under a tenth. Three carbon films read 0.8 to 1.5 at room temperature, and 0.4 to 0.9 at 100 K.", "cautions": ["Some of these results are doubtful; see the notes after them."], "at_300_k_w_per_m_k": 0.736, "along_x_y_and_z_at_300_k_w_per_m_k": [0.741, 0.698, 0.771], "by_temperature_w_per_m_k": {"100 K": 0.439, "150 K": 0.582, "200 K": 0.661, "250 K": 0.708, "300 K": 0.736, "400 K": 0.768, "500 K": 0.784, "600 K": 0.792}, "notes_on_the_results": {"cautions": ["In this cell, halving or doubling the Gaussian changes the value at 100 K by 15%."]}}, "run_times": ["r²SCAN+rVV10 relaxation, perturbation theory and Allen–Feldman sums in our DFT code (97 atoms): 709 s on 16 vCPUs (AMD EPYC)."]}